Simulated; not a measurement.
{"series": "Ions by the loss of NH2 from GeF₃₋ₙ(NH2)ₙ, in the gas", "what_changes": "the number of F ligands that NH2 replaces, n", "about": "These values are gathered from the members' own records, and the series may have further members that aren't given here. A pair of members is compared in the methods that have both. The methods disagree on it if two put it in opposite orders, each by more than any stated margin, and it's otherwise too close to tell if one is within that margin. Signs are counted likewise. A percentage is null where the mean size is within the margin. Agreement between methods doesn't show that they're right.", "quantities": [{"quantity": "the threshold at 0 K of dissociative attachment, with the electron on what is lost, in eV", "methods_and_checks": ["A threshold is the least energy that an electron has to bring for the parts at rest, with no barrier or resonance calculated, and a negative one means that the step gives out energy. Single points in PySCF, in a triple-zeta basis with diffuse functions (quadruple zeta for CCSD(T)), on ωB97X-D3(BJ) structures, with a shared spin–orbit shift and, unless the value is vertical, zero-point energy. A member may never have been made. Each ion has the lowest form that any start reached. Other isomers weren't searched for, and may lie lower. Thresholds of attachment aren't checked against measurements."], "members": [{"member": "e⁻ + GeF2(NH2) → GeF2 + NH2⁻", "ωB97M-V": 0.61, "PBE0-D3(BJ)": 0.87, "r²SCAN-D4": 0.91, "B2GP-PLYP-D3(BJ)": 0.71, "CCSD(T)": 0.63}, {"member": "e⁻ + GeF(NH2)2 → GeF(NH2) + NH2⁻", "ωB97M-V": 0.63, "PBE0-D3(BJ)": 0.87, "r²SCAN-D4": 0.86, "B2GP-PLYP-D3(BJ)": 0.71, "CCSD(T)": 0.64}, {"member": "e⁻ + Ge(NH2)3 → Ge(NH2)2 + NH2⁻", "ωB97M-V": 0.72, "PBE0-D3(BJ)": 0.96, "r²SCAN-D4": 0.96, "B2GP-PLYP-D3(BJ)": 0.79, "CCSD(T)": 0.72}], "agreement": {"margin": 0.05, "all methods": {"on_each_member's_sign": {"agree": 3, "disagree": 0}, "on_each_pair's_order": {"agree": 1, "disagree": 0, "too_close_to_tell": 2}}, "PBE0-D3(BJ) against ωB97M-V": {"on_each_member's_sign": {"agree": 3, "disagree": 0}, "on_each_pair's_order": {"agree": 2, "disagree": 0, "too_close_to_tell": 1}, "mean_difference": 0.247, "mean_absolute_difference_as_percent_of_the_mean_size": 37.8, "mean_absolute_difference_in_changes_between_members_as_percent_of_their_mean_size": 18.2}, "r²SCAN-D4 against ωB97M-V": {"on_each_member's_sign": {"agree": 3, "disagree": 0}, "on_each_pair's_order": {"agree": 1, "disagree": 0, "too_close_to_tell": 2}, "mean_difference": 0.257, "mean_absolute_difference_as_percent_of_the_mean_size": 39.3, "mean_absolute_difference_in_changes_between_members_as_percent_of_their_mean_size": 63.6}, "B2GP-PLYP-D3(BJ) against ωB97M-V": {"on_each_member's_sign": {"agree": 3, "disagree": 0}, "on_each_pair's_order": {"agree": 2, "disagree": 0, "too_close_to_tell": 1}, "mean_difference": 0.0833, "mean_absolute_difference_as_percent_of_the_mean_size": 12.8, "mean_absolute_difference_in_changes_between_members_as_percent_of_their_mean_size": 27.3}, "CCSD(T) against ωB97M-V": {"on_each_member's_sign": {"agree": 3, "disagree": 0}, "on_each_pair's_order": {"agree": 2, "disagree": 0, "too_close_to_tell": 1}, "mean_difference": 0.01, "mean_absolute_difference_as_percent_of_the_mean_size": 1.5, "mean_absolute_difference_in_changes_between_members_as_percent_of_their_mean_size": 18.2}}}, {"quantity": "the threshold at 0 K of dissociative ionisation, in eV", "methods_and_checks": ["A threshold is the least energy that an electron has to bring for the parts at rest, with no barrier or resonance calculated, and a negative one means that the step gives out energy. Single points in PySCF, in a triple-zeta basis with diffuse functions (quadruple zeta for CCSD(T)), on ωB97X-D3(BJ) structures, with a shared spin–orbit shift and, unless the value is vertical, zero-point energy. A member may never have been made. Each ion has the lowest form that any start reached. Other isomers weren't searched for, and may lie lower. The check that follows covers only the members that are marked as within it. On 16 measured thresholds of dissociative ionisation (of halomethanes, three hydrides and three carbonyls), ωB97M-V is off by a mean of 0.25 eV (2.1%), which passes the limit of 3% that was set beforehand, as do its trends."], "members": [{"member": "e⁻ + GeF2(NH2) → GeF2⁺ + NH2 + 2 e⁻", "ωB97M-V": 12.82, "PBE0-D3(BJ)": 12.84, "r²SCAN-D4": 12.81, "B2GP-PLYP-D3(BJ)": 12.86, "CCSD(T)": 12.94}, {"member": "e⁻ + GeF(NH2)2 → GeF(NH2)⁺ + NH2 + 2 e⁻", "ωB97M-V": 10.92, "PBE0-D3(BJ)": 10.98, "r²SCAN-D4": 10.97, "B2GP-PLYP-D3(BJ)": 11.0, "CCSD(T)": 11.09}, {"member": "e⁻ + Ge(NH2)3 → Ge(NH2)2⁺ + NH2 + 2 e⁻", "ωB97M-V": 10.08, "PBE0-D3(BJ)": 10.04, "r²SCAN-D4": 9.98, "B2GP-PLYP-D3(BJ)": 10.08, "CCSD(T)": 10.17}], "agreement": {"margin": 0.05, "all methods": {"on_each_member's_sign": {"agree": 3, "disagree": 0}, "on_each_pair's_order": {"agree": 3, "disagree": 0}}, "PBE0-D3(BJ) against ωB97M-V": {"on_each_member's_sign": {"agree": 3, "disagree": 0}, "on_each_pair's_order": {"agree": 3, "disagree": 0}, "mean_difference": 0.0133, "mean_absolute_difference_as_percent_of_the_mean_size": 0.4, "mean_absolute_difference_in_changes_between_members_as_percent_of_their_mean_size": 3.6}, "r²SCAN-D4 against ωB97M-V": {"on_each_member's_sign": {"agree": 3, "disagree": 0}, "on_each_pair's_order": {"agree": 3, "disagree": 0}, "mean_difference": -0.02, "mean_absolute_difference_as_percent_of_the_mean_size": 0.5, "mean_absolute_difference_in_changes_between_members_as_percent_of_their_mean_size": 5.5}, "B2GP-PLYP-D3(BJ) against ωB97M-V": {"on_each_member's_sign": {"agree": 3, "disagree": 0}, "on_each_pair's_order": {"agree": 3, "disagree": 0}, "mean_difference": 0.04, "mean_absolute_difference_as_percent_of_the_mean_size": 0.4, "mean_absolute_difference_in_changes_between_members_as_percent_of_their_mean_size": 2.9}, "CCSD(T) against ωB97M-V": {"on_each_member's_sign": {"agree": 3, "disagree": 0}, "on_each_pair's_order": {"agree": 3, "disagree": 0}, "mean_difference": 0.127, "mean_absolute_difference_as_percent_of_the_mean_size": 1.1, "mean_absolute_difference_in_changes_between_members_as_percent_of_their_mean_size": 2.9}}}, {"quantity": "the threshold at 0 K of dissociative attachment, with the electron on what remains, in eV", "methods_and_checks": ["A threshold is the least energy that an electron has to bring for the parts at rest, with no barrier or resonance calculated, and a negative one means that the step gives out energy. Single points in PySCF, in a triple-zeta basis with diffuse functions (quadruple zeta for CCSD(T)), on ωB97X-D3(BJ) structures, with a shared spin–orbit shift and, unless the value is vertical, zero-point energy. A member may never have been made. Each ion has the lowest form that any start reached. Other isomers weren't searched for, and may lie lower. Thresholds of attachment aren't checked against measurements."], "members": [{"member": "e⁻ + GeF2(NH2) → GeF2⁻ + NH2", "ωB97M-V": 0.57, "PBE0-D3(BJ)": 0.59, "r²SCAN-D4": 0.58, "B2GP-PLYP-D3(BJ)": 0.64, "CCSD(T)": 0.64}, {"member": "e⁻ + GeF(NH2)2 → GeF(NH2)⁻ + NH2", "ωB97M-V": 1.21, "PBE0-D3(BJ)": 1.22, "r²SCAN-D4": 1.18, "B2GP-PLYP-D3(BJ)": 1.27, "CCSD(T)": 1.25}], "agreement": {"margin": 0.05, "all methods": {"on_each_member's_sign": {"agree": 2, "disagree": 0}, "on_each_pair's_order": {"agree": 1, "disagree": 0}}, "PBE0-D3(BJ) against ωB97M-V": {"on_each_member's_sign": {"agree": 2, "disagree": 0}, "on_each_pair's_order": {"agree": 1, "disagree": 0}, "mean_difference": 0.015, "mean_absolute_difference_as_percent_of_the_mean_size": 1.7, "mean_absolute_difference_in_changes_between_members_as_percent_of_their_mean_size": 1.6}, "r²SCAN-D4 against ωB97M-V": {"on_each_member's_sign": {"agree": 2, "disagree": 0}, "on_each_pair's_order": {"agree": 1, "disagree": 0}, "mean_difference": -0.01, "mean_absolute_difference_as_percent_of_the_mean_size": 2.2, "mean_absolute_difference_in_changes_between_members_as_percent_of_their_mean_size": 6.3}, "B2GP-PLYP-D3(BJ) against ωB97M-V": {"on_each_member's_sign": {"agree": 2, "disagree": 0}, "on_each_pair's_order": {"agree": 1, "disagree": 0}, "mean_difference": 0.065, "mean_absolute_difference_as_percent_of_the_mean_size": 7.3, "mean_absolute_difference_in_changes_between_members_as_percent_of_their_mean_size": 1.6}, "CCSD(T) against ωB97M-V": {"on_each_member's_sign": {"agree": 2, "disagree": 0}, "on_each_pair's_order": {"agree": 1, "disagree": 0}, "mean_difference": 0.055, "mean_absolute_difference_as_percent_of_the_mean_size": 6.2, "mean_absolute_difference_in_changes_between_members_as_percent_of_their_mean_size": 4.7}}}]}